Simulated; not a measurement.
{"formula": "Cu2As", "space_group": "P4/nmm", "property": "surface energy and work function", "of": {"face": "(1 0 1)", "termination": "Cu, with Cu at 0.63 Å and As at 1.31 Å beneath it as cut"}, "method": {"name": "r²SCAN on a slab", "program": "dft", "known_error": "In our r²SCAN tests, work functions were 0.2 eV too low on average and up to 0.7 (37 faces of 16 crystals), and five elements' mean surface energies within 21% of measurement; compounds' are untested."}, "notes": ["The surface stress is rough: in our test on one face of a metal, it went from 0.8 to 1.9 N/m with the mesh and the thickness.", "The cut breaks 30.3 Cu–Cu (2.58 to 2.68 Å) and 22.7 Cu–As (2.53 to 2.68 Å) bonds per nm², for the two new faces together.", "The slab is bare and stoichiometric. A learned potential (PET-OMat) chose its cut and starting positions, from which r²SCAN relaxed it. A reconstruction may have been missed, and no other thickness was tried."], "structure": {"origin_choice": 2, "cell": {"a": 3.785, "c": 5.855}, "sites": [["Cu", "2a", 0.75, 0.25, 0], ["Cu", "2c", 0.25, 0.25, 0.3007], ["As", "2c", 0.25, 0.25, 0.7145]], "relaxed_in": "r²SCAN", "starting_structure": "a measured one from the Crystallography Open Database", "slab": {"atoms": 30, "thickness_A": 15.9, "surface_cell": {"a": 3.79, "b": 6.97, "gamma": 90.0}}}, "values": {"surface_energy_J_per_m2": 0.74, "work_function_eV": 4.58, "tensile_surface_stress_averaged_over_directions_N_per_m": -1.5, "outer_atoms_move_out_from_slab_middle_A": {"Cu": -0.78}}, "ground_state": {"method": "r²SCAN", "program": "dft", "energy_above_hull_meV_per_atom": 16, "magnetic_order": "none"}, "run_times": {"this_property": ["The learned potential PET-OMat, first guess at the structure, which DFT may not use (6 atoms): 10 s on 4 vCPUs (AMD EPYC).", "The learned potential PET-OMat, screening and relaxations of candidate slabs, 4 runs (at most 112 atoms): from 43 s (1 face) to 6.8 min (13 faces) on 16 vCPUs (AMD EPYC), summing to 9.7 min.", "r²SCAN relaxation in a fixed cell, 4 runs (cell with vacuum): from 14 s (18 atoms, 100 k-points, 4 steps) to 1.8 min (48 atoms, 40 k-points, 5 steps) on 16 vCPUs (AMD EPYC), summing to 3.7 min.", "r²SCAN single point, 5 runs: from 16 s (18 atoms, 225 k-points, cell with vacuum) to 2.0 min (48 atoms, 75 k-points, cell with vacuum) on 16 vCPUs (AMD EPYC), summing to 4.2 min.", "r²SCAN single point, 3 runs (6 atoms): from 17 s (2,700 k-points) to 45 s (2,520 k-points) on 4 vCPUs (AMD EPYC), summing to 93 s.", "Together these used 4.8 vCPU-hours.", "These runs were for 4 cuts of its faces together."]}}